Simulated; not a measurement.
{"step": "HN(CH3)2* → CH3NHCH2* + H*", "face": "Rh(111)", "about": "Part of a network of reactions for the thermal atomic layer deposition of Rh on itself. The slab was cut from the crystal at rev-vdW-DF2's lattice (a = 3.811 Å), and is 6.6 Å thick, with its lowest 50% of atoms held. In rev-vdW-DF2's tests of this slab with Cl, CO and an adatom, a finer k-mesh than the energies' moved an energy of adsorption by up to 0.01 eV (0.6%), a wider cell (where the site was the same) by 0.04 eV (2.1%), and more held layers by 0.06 eV (3.0%), where the percentages are of those energies' mean size. The clean slab has no moment in rev-vdW-DF2, but r²SCAN+rVV10 has a magnetic state that is 3 meV an atom lower, which isn't used.", "method": "Plane-wave PAW DFT in our DFT code. rev-vdW-DF2 made the structures and vibrations, from starts that learned potentials proposed, and r²SCAN+rVV10, optB88-vdW and RPBE are single points on those structures. optB88-vdW is close kin to rev-vdW-DF2, so their agreement shows little, and RPBE has no dispersion, so it binds large fragments too weakly. A star marks what is adsorbed. Each fragment is alone in its cell on a clean face, where a film that grows is crowded and rough. Energies are electronic, with no zero-point energy unless they say so. The slab is Rh64, with its lowest 32 atoms held, in a cell of 1.01 nm² by 25 Å, with a dipole correction. Its k-mesh is 2×2 shifted for structures and 3×3 shifted for energies, which are extrapolated from a Gaussian smearing of 0.2 eV. Each energy had a search for lower electronic states. rev-vdW-DF2's also tested for a magnet, and the other methods have spin only where it found one. Wavenumbers are with the slab held still, so by the reduced mass the stretch of a bond to one of its atoms is too low, by up to about half where that atom is much the lighter. Reactants and products are each at their lowest found, and apart, from runs that aren't among those timed here. Free molecules and solids were relaxed in rev-vdW-DF2 too, in cells and meshes of their own, and each method has one cutoff for them and the slab. Atoms count as bonded within 1.22 times the sum of their covalent radii plus 0.1 Å, and hollows of different stacking aren't told apart.", "search": "The learned potential PET-MAD began 18 scans and 40 guesses with the bonds half made, and refined the lowest, which it also tried at 24 other places. Another learned potential climbed from 32 copies of the lowest tops. DFT tried 1 of the lowest paths, and a lower one may exist. Moves between sites and conformers are taken to be faster than the step. One calculator jumped between all these structures, which is the likely cause of any warning on its trajectory's energy.", "known_errors": ["Against 15 barriers of small molecules on Ru, Rh, Ir and NiAl, derived from measurements (three are those of functionals that match molecular beams, one of them RPBE), the mean absolute error was 0.41 eV (46% of the mean size) in rev-vdW-DF2, 0.50 (55%) in r²SCAN+rVV10, 0.35 (39%) in optB88-vdW and 0.16 (18%) in RPBE. On average rev-vdW-DF2 put the 7 from the gas 0.56 eV (77%) too low, the 5 splittings on the surface 0.29 eV (31%) too low and the 3 recombinations 0.28 eV (22%) too high. In rev-vdW-DF2, 29 differences between them of over 0.2 eV (0.87 on average) were 58% off, and 86% had the right sign. So rev-vdW-DF2 missed our pass mark (0.2 eV and 25%, with differences under 50% off and 85% right in sign). RPBE met it. Trends between faces are barely tested. No measured case had a halogen, a precursor or a large ligand, or was on Mo or a silicide.", "A random 162 steps were searched again on PET-MAD alone, about three times as hard and from another seed. In rev-vdW-DF2 its top was over 0.1 eV lower (about 14% of a typical barrier) in 24, and that much higher in 11. Only 10 of the lower ones were converged saddles that lead to the products, and those were at most 0.5 eV lower.", "As a test of the program alone, VASP made r²SCAN+rVV10 single points on the same structures for 1099 steps of smaller fragments without spin. Its barriers differed from our DFT code's by a mean 0.004 eV (0.6% of their mean size), and by at most 0.03."], "outcome": "The top is a saddle that was converged on DFT's forces, with a negative curvature along its mode. DFT relaxations from its two sides gave the structures before and after it. Those could stop at 0.05 eV/Å, so either may be a shelf and no true minimum.", "top_above_the_reactants_eV": {"rev-vdW-DF2": 0.7, "r²SCAN+rVV10": 0.68, "optB88-vdW": 0.82, "RPBE": 0.87, "range": "0.19 eV, 25% of their mean size (0.14 eV without RPBE)"}, "top_above_the_free_molecule_eV": {"rev-vdW-DF2": -0.7, "r²SCAN+rVV10": -0.93, "optB88-vdW": -0.63, "RPBE": 0.45, "range": "1.38 eV, 204% of their mean size (0.30 eV without RPBE)", "signs": "differ, but only by RPBE's"}, "reaction_energy_eV": {"rev-vdW-DF2": -0.16, "r²SCAN+rVV10": -0.22, "optB88-vdW": -0.07, "RPBE": 0.02, "range": "0.24 eV, 204% of their mean size (0.15 eV without RPBE)", "signs": "too near zero to tell"}, "rates": {"about": "By transition-state theory, at kT/h over the highest in free energy of the top and the two sides, with no tunnelling, diffusion or count of equivalent paths. Where two fragments meet, a constant is per site, and is to be multiplied by both coverages. The adsorbate's atoms vibrate harmonically on a rigid slab, with imaginary modes and those under 50 cm⁻¹ raised to that, which understates the entropy of what is loosely bound.", "°C": [200, 300, 400], "forward": {"rev-vdW-DF2_zero_point_change_to_the_top_eV": -0.16, "rev-vdW-DF2_prefactor_over_the_top_at_300_°C_per_s": "2.2e+12", "log10_rate_constant_per_s": {"rev-vdW-DF2": [6.5, 7.6, 8.4], "r²SCAN+rVV10": [6.8, 7.8, 8.5], "optB88-vdW": [5.3, 6.6, 7.5], "RPBE": [4.7, 6.1, 7.1], "range": [2.1, 1.7, 1.4], "range_without_RPBE": [1.5, 1.2, 1.0]}}, "backward": {"rev-vdW-DF2_zero_point_change_to_the_top_eV": -0.02, "rev-vdW-DF2_prefactor_over_the_top_at_300_°C_per_s": "1.1e+13", "log10_rate_constant_per_s": {"rev-vdW-DF2": [4.0, 5.6, 6.8], "r²SCAN+rVV10": [3.5, 5.2, 6.4], "optB88-vdW": [3.7, 5.4, 6.6], "RPBE": [4.0, 5.6, 6.8], "range": [0.5, 0.4, 0.4], "range_without_RPBE": [0.5, 0.4, 0.4]}}, "from_the_gas": {"about": "Of an ideal gas that is trapped at every collision, and then either leaves or takes this step, on 15 sites a nm².", "collisions_per_site_and_s_at_10_Pa": [12000.0, 11000.0, 10000.0], "log10_chance_per_collision": {"rev-vdW-DF2": [0.0, 0.0, 0.0], "r²SCAN+rVV10": [0.0, 0.0, 0.0], "optB88-vdW": [0.0, 0.0, -0.1], "RPBE": [-8.8, -8.0, -7.3], "range": [8.8, 8.0, 7.3], "range_without_RPBE": [0.0, 0.0, 0.1]}}}, "in_rev-vdW-DF2": {"apart": {"HN(CH3)2*": "N to 1 Rh", "CH3NHCH2*": "C to 1 Rh; N to 1 Rh", "H*": "H to 3 Rh"}, "along_the_path": {"before": {"eV_against_the_top_on_the_structures_mesh": -0.69, "parting_C7–H9_Å": 1.1, "bonded": "N to 1 Rh"}, "top": {"eV_against_the_top_on_the_structures_mesh": 0.0, "parting_C7–H9_Å": 1.46, "bonded": "N to 1 Rh; C to 1 Rh; H to 1 Rh"}, "after": {"eV_against_the_top_on_the_structures_mesh": -0.78, "parting_C7–H9_Å": 2.54, "bonded": "N to 1 Rh; C to 1 Rh; H to 3 Rh"}}, "at_the_top": {"bonds_to_the_slab_Å": {"N5–Rh(s)": [2.15], "C7–Rh(s)": [2.24], "H9–Rh(s)": [1.66]}, "own_bonds_Å": {"C1–N5": 1.48, "N5–C7": 1.47}, "bader_charge_e": 0.13, "bader_charges_e": {"C1": 0.3, "N5": -0.93, "C7": 0.16}, "work_function_eV": {"clean": 5.43, "with_it": 4.25}, "d_band_centre_of_the_bonded_atoms_when_clean_eV": -1.77, "largest_move_of_a_slab_atom_Å": 0.12, "wavenumbers_cm-1": "954i 76 111 128 206 253 336 376 433 567 767 873 946 1034 1043 1108 1157 1213 1381 1390 1406 1432 1434 1739 2918 2922 2995 2998 3032 3307", "structure_Å": "C1 0.00 0.00 3.09; H2 0.69 0.85 3.01; H3 -0.02 -0.37 4.13; H4 -1.00 0.34 2.80; N5 0.44 -1.07 2.17; H6 1.42 -1.31 2.37; C7 -0.38 -2.29 2.24; H8 -1.44 -2.02 2.36; H9 0.27 -3.27 1.38; H10 -0.09 -2.93 3.09; Rh(s) 0.60 -0.57 0.09; Rh(s) -0.75 -2.89 0.12"}}, "notes": ["No barrier was sought between the gas and its adsorbed state."], "run_times": ["a search for a fragment's poses with the learned potential PET-MAD (74 atoms): 477 s on 16 vCPUs (AMD EPYC).", "a search for a step's saddles with the learned potential PET-MAD (74 atoms): 696 s on 16 vCPUs (AMD EPYC).", "rev-vdW-DF2 search for a saddle and its ends in our DFT code, with the learned potential PET-MAD choosing the steps (74 atoms): 348 s on 16 vCPUs (AMD EPYC).", "rev-vdW-DF2 relaxation of a slab in our DFT code (64 atoms): 27 s on 16 vCPUs (AMD EPYC).", "rev-vdW-DF2 single point on a slab in our DFT code, with a search for lower electronic states, 3 runs (64 to 74 atoms): 18 to 250 s each on 16 vCPUs (AMD EPYC).", "r²SCAN+rVV10 single point on a slab in our DFT code, with a search for lower electronic states, 2 runs (64 to 74 atoms): 101 to 532 s each on 16 vCPUs (AMD EPYC, Intel Xeon).", "optB88-vdW single point on a slab in our DFT code, with a search for lower electronic states, 2 runs (64 to 74 atoms): 40 to 58 s each on 16 vCPUs (AMD EPYC).", "RPBE single point on a slab in our DFT code, with a search for lower electronic states, 2 runs (64 to 74 atoms): 29 to 178 s each on 16 vCPUs (AMD EPYC, Intel Xeon).", "searches for saddles and their ends with a learned potential, and not DFT (74 atoms): 28 s on one shared H100.", "rev-vdW-DF2 force constants of an adsorbate by finite differences in our DFT code, 2 runs (74 atoms): 785 to 1,345 s each on 16 vCPUs (Intel Xeon)."]}